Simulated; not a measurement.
{"formula": "Ag2ScZr2S6", "space_group": "P-31m", "property": "orbital make-up of the electronic states", "method": {"name": "r²SCAN, with Löwdin's projections of the states", "program": "our DFT code", "known_error": "In our tests on 61 crystals, our DFT code and VASP agreed within 0.05 eV on a centre and 1 point on a share nine times in ten, but another choice of orbitals often changes a share by 10 to 60% of itself, and typically moves a centre by 0.1 eV, or by 0.3 for an early metal's d and 0.7 for a metal's p."}, "notes": ["Our DFT code projects the states on free atoms' orbitals, made orthogonal by Löwdin's method, and our own script averages over energy, so counts and shares are approximate.", "A shell's centre is the mean energy of the middle 80% of its filled states, over all its element's atoms, and its marks are the means around their 10% and 90% points. Its count includes its share of the bonds, so a formally empty shell has one too.", "Energies are from the Fermi level, and states are counted down to −12 eV, or −17 for Sc 3d, Zr 4d and S 3p. A shell may have gaps between its marks, so its centre is a mean and needn't be a level. Weight in a distant band can pull a mark far out, and the centre too.", "Densities of states are of both spins, and are converged to about 5%, except beside narrow peaks and in dips. Those at the Fermi level are averaged over about 0.1 eV, so beside a steep edge they take in its tail.", "The rest of the states lies in shells that aren't named, such as most elements' outer s, or in no orbital, as between the atoms. Most metals' empty p shells aren't projected on, so their neighbours' counts and shares take in part of that weight.", "The d shell of Sc is wide enough to take in part of the neighbours' states, so its weight in the filled states and at the Fermi level can be too high."], "values": {"filled_shells": {"Ag 4d": {"electrons_per_atom": 9.8, "centre_eV": -4.62, "lower_mark_eV": -5.8, "upper_mark_eV": -2.8}, "Sc 3d": {"electrons_per_atom": 1.7, "centre_eV": null, "lower_mark_eV": null, "upper_mark_eV": -1.2}, "Zr 4d": {"electrons_per_atom": 2.7, "centre_eV": null, "lower_mark_eV": null, "upper_mark_eV": -1.3}, "S 3p": {"electrons_per_atom": 4.7, "centre_eV": -4.28, "lower_mark_eV": -6.1, "upper_mark_eV": -2.3}}, "states_at_the_fermi_level_per_eV_per_atom": 0.35, "mean_states_per_eV_per_atom_in_ranges_from_the_fermi_level": {"−1.5 to 0 eV": 0.061, "−0.3 to 0 eV": 0.24, "0 to 0.3 eV": 0.43, "0 to 1.5 eV": 0.55}, "shares_at_the_fermi_level_percent": {"Zr 4d": 54, "S 3p": 17, "Sc 3d": 16, "Ag 4d": 3, "the rest": 10}, "states_at_the_fermi_level_per_eV_per_atom_of_its_element": {"Ag 4d": 0.05, "Sc 3d": 0.62, "Zr 4d": 1.03, "S 3p": 0.11}}, "structure": {"cell": {"a": 6.363, "c": 6.481}, "sites": [["Ag", "2c", "1/3", "2/3", 0], ["Sc", "1b", 0, 0, 0.5], ["Zr", "2d", "1/3", "2/3", 0.5], ["S", "6k", 0.3317, 0, 0.2707]], "relaxed_in": "r²SCAN", "starting_structure": "a calculated one from the Alexandria database"}, "ground_state": {"method": "r²SCAN", "program": "our DFT code", "energy_above_hull_meV_per_atom": 78, "magnetic_order": "none"}, "notes_on_the_results": {"notes": ["Part of Sc 3d lies far down, among the s bands, which pull its lower mark down to −10.4 eV, and can pull its centre too, which comes out at −4.09 eV, so neither is given as a value.", "Part of Zr 4d lies far down, among the s bands, which pull its lower mark down to −11.1 eV, and can pull its centre too, which comes out at −4.71 eV, so neither is given as a value.", "Within 1.5 eV of the Fermi level the density of states, per eV and atom and averaged over about 0.1 eV, is highest (0.83) at +0.55 eV. It stays above half of that from +0.12 to +0.72 eV. Unaveraged, it is under 0.002, as in a gap or a very light band, from about −1.53 to −0.53 eV.", "The remaining notes are on the crystal's structure and ground state.", "The ground state's Fermi level lies about 0.5 eV above a gap of about 1.0 eV, with 1 electron between them for every 11 atoms."]}, "run_times": {"this_property": ["Our DFT code, r²SCAN single point with density of states (11 atoms, 294 k-points, 1,440-point k-mesh for the density of states): 17 s on 16 vCPUs (AMD EPYC)."]}}